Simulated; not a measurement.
{"formula": "Cs2Pt(SeO3)2", "space_group": "C2/m", "property": "band gap", "method": {"name": "HSE06, without phonons or spin–orbit coupling, but for the values that name the coupling", "program": "dft", "known_error": "We have no test on such crystals, and in our tests on nine compounds of Pd, Pt or Ir without moments, none an oxide, fluoride or chloride, HSE06 missed the measured gap by 0.3 eV on average, either way."}, "notes": ["If this gap lies between the filled and the empty d levels of Pt, excitations within that shell can absorb light far below it.", "HSE06's band edges were sought on its k-mesh, at points where the ground state's bands lie at or near their edges, and where its own levels pointed to a narrower gap. So a place that symmetry doesn't fix is usually taken from those bands, and is only rough.", "The change that spin–orbit coupling makes to the gap is from HSE06 made self-consistent with it.", "Coordinates of k are in the reciprocal axes of the conventional cell."], "values": {"band_gap_eV": 3.4, "gap_type": "direct", "valence_top_at": "near k = (1, 0.45, −0.5)", "conduction_bottom_at": "near k = (1, 0.45, −0.5)", "least_direct_gap_eV": 3.4, "band_gap_with_spin_orbit_eV": 3.28, "gap_type_with_spin_orbit": "indirect, but nearly direct", "least_direct_gap_with_spin_orbit_eV": 3.3}, "structure": {"cell": {"a": 13.668, "b": 5.354, "c": 7.617, "beta": 121.04}, "sites": [["Cs", "4i", 0.2002, 0, 0.7315], ["Pt", "2a", 0, 0, 0], ["Se", "4i", 0.4701, 0, 0.6996], ["O", "4i", 0.3889, 0, 0.1565], ["O", "8j", 0.0819, 0.2478, 0.2303]], "relaxed_in": "r²SCAN", "starting_structure": "a calculated one from the Alexandria database"}, "ground_state": {"method": "r²SCAN", "program": "dft", "energy_above_hull_meV_per_atom": 74, "band_gap_eV": 2.11, "band_gap_with_spin_orbit_eV": 2.0, "magnetic_order": "none"}, "run_times": {"this_property": ["HSE06 single point with band energies, 2 runs (11 atoms): 10 s (45 k-points, bands at 7 k-points) and 16 s (3×3×3 k-mesh, bands at 3 k-points) on 16 vCPUs.", "HSE06+SOC single point with band energies (11 atoms, 3×3×3 k-mesh, bands at 3 k-points): 2.8 min on 16 vCPUs (Intel Xeon).", "Together these used 52 vCPU-minutes."]}}